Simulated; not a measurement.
{"formula": "Ca2NiSbO6", "space_group": "P-1", "property": "Bader charges", "method": {"name": "r²SCAN+U (U = 2.4 eV on Ni), with Bader's analysis of the density", "program": "our DFT code", "known_error": "In our tests on over 100 crystals, our DFT code's and VASP's mean charges of an element differed by 0.01 e in the median, and by about 0.3 e at most, in perchlorates, where our DFT code's match a calculation with all the electrons."}, "notes": ["Sites are numbered by element in the order of the structure's list, and are given only where an element's atoms differ by 0.05 e or more.", "A Bader charge is not an oxidation state: in a salt it's usually smaller, and in an alloy it also counts how the atoms share the space.", "Our own script averages the atoms' charges, and gives any maximum of the density on a bond between two like atoms of a non-metal or metalloid to those atoms.", "The values leave out spin–orbit coupling.", "The remaining notes are on the crystal's structure and ground state.", "In our tests on oxides, the gap in r²SCAN with a U missed measured ones by 0.5 eV on average, and was about as often too wide as too narrow.", "r²SCAN+U can choose the wrong magnetic order, or give one to a crystal that really has none.", "With a U, an order of the d orbitals can distort a crystal far more than it really does."], "caution": "The crystal's structure or ground state is in some doubt; see the notes after the results.", "structure": {"cell": {"a": 5.45, "b": 5.572, "c": 7.517, "alpha": 89.47, "beta": 89.76, "gamma": 86.6}, "sites": [["Ca", "2i", 0.0056, 0.5525, 0.2494], ["Ca", "2i", 0.4858, 0.0509, 0.2495], ["Ni", "1a", 0, 0, 0], ["Ni", "1h", 0.5, 0.5, 0.5], ["Sb", "1b", 0, 0, 0.5], ["Sb", "1e", 0.5, 0.5, 0], ["O", "2i", 0.0917, 0.0275, 0.7556], ["O", "2i", 0.1917, 0.28, 0.4539], ["O", "2i", 0.2156, 0.308, 0.0426], ["O", "2i", 0.2947, 0.8025, 0.0463], ["O", "2i", 0.3033, 0.7903, 0.45], ["O", "2i", 0.408, 0.5323, 0.7438]], "relaxed_in": "r²SCAN+U (U = 2.4 eV on Ni)", "starting_structure": "a calculated one from the Alexandria database"}, "values": {"mean_charges_e": {"Ca": 1.61, "Ni": 1.51, "Sb": 3.02, "O": -1.29}, "charges_of_unlike_sites_e": {"O1": -1.27, "O2": -1.33, "O3": -1.34, "O4": -1.27, "O5": -1.27, "O6": -1.27}, "mean_basin_volumes_Å3": {"Ca": 11.2, "Ni": 7.8, "Sb": 8.8, "O": 12.5}}, "ground_state": {"method": "r²SCAN+U", "program": "our DFT code", "energy_above_hull_meV_per_atom": 44, "magnetic_order": "ferromagnetic", "kind_of_order_is_decided_in_this_method": false}, "notes_on_the_results": {"notes": ["The remaining notes are on the crystal's structure and ground state.", "The crystal's relaxation began in space group P2_1/c with 20 atoms in the primitive cell, and didn't keep that symmetry.", "The magnetic order is undecided, since the lowest states are too close to rank with confidence.", "The gap depends on the order: in r²SCAN+U and on the same k-points, another state, with opposed spins and no net moment, has a gap that is 0.17 eV wider."]}, "run_times": {"this_property": ["Our DFT code, r²SCAN+U single point with Bader charges (40 atoms, 96 k-points, spin-polarised): 3.8 min on 16 vCPUs (AMD EPYC)."]}}